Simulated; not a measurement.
{"material": "amorphous In₀.₆Ta₀.₄O₁.₉ on GaP", "family": "amorphous insulators on silicon, germanium and other cubic channels", "design": {"channel": "GaP", "host": "In", "guest": "Ta", "share": 0.4, "nitrogen": 0}, "what": "one periodic stack of amorphous In₀.₆Ta₀.₄O₁.₉ and GaP(001), with two interfaces", "formula": "Ga48In25Ta17O92P40", "method": "A stack is periodic, with two abrupt interfaces on GaP(001), and has no native oxide, interlayer, hydrogen or fixed charge. Both of the channel's faces end in Ga. The insulator has just enough extra anions to take the electrons of the faces' cut bonds. The insulator was melted and quenched between the faces by the learned potential PET-MAD, with every mass set to 25 u, under restraints that keep the channel whole, its back bonds free of anions, the anions apart and the film unpolarised. Then r²SCAN relaxed it for up to about eight steps at one k-point, with the channel's inner planes held, and lined up the two sides by the potentials at their atoms. The insulator's edges are medians over 6 cells of the glass alone, which PET-MAD quenched and r²SCAN relaxed. They are from PBE0 with 1/ε∞ of exact exchange, in one snapshot of PET-MAD's zero-point and 300 K vibrations. The channel's edges are HSE06's at r²SCAN's lattice, with the valence edge raised as spin–orbit coupling raises r²SCAN's. The code is our DFT code, but for the channel's lattice and spin–orbit shift and the glass's ε∞, which are VASP's.", "check_against_measurements": {"summary": "This method failed its check, against internal photoemission from one group on 12 channels and photoemission from seven groups on silicon. Between channels, a change in the insulator's conduction edge over the channel's valence edge was 0.68 eV off (root mean square), where 0.5 was allowed and predicting no change gives 0.70. A change of insulator was 0.69 eV off for electrons, against 0.64, and 0.87 for holes, against 0.92. Without silica, both were about twice as far off as predicting no change. Against internal photoemission, the conduction edges of insulators other than silica lay 0.5 eV too low on silicon, on average, and 0.5 eV too high on germanium. Barriers for holes were 0.7 eV too high on average, and Al₂O₃'s and HfO₂'s on silicon 0.9 to 2.3 eV too high. Nine of the alloy channels weren't compared, SiGe among them. The channel's gap, which the barrier for electrons subtracts, is unchecked, as are the density, the permittivity and the bonds.", "properties": {}}, "caveats": ["The potential feels no long-range field, and it sets where the ions near the interface end up, and so the interface's dipole. Melting eight pairs again in r²SCAN moved their mean barriers by up to 0.7 eV, and the standard errors leave that out.", "A stack has a gap if r²SCAN gives it over 0.3 eV at its one k-point. The others are averaged in, and the mean is unsound if they are the majority.", "By our own rule, a cell is partly crystallised if its cations' strongest Bragg peak is over half a perfect crystal's. Glassy ones have 0.15 to 0.4 of it, and some lie between.", "The hybrid's gaps of these glasses can miss those of real films by about 2 eV either way. Silica's is 9.9 eV against a measured 8.9 (Afanas'ev and Stesmans, 2000)."], "this_stack": {"electron_barrier_ev": -0.896, "hole_barrier_ev": 3.048, "r2scan_gap_at_one_k_point_ev": 1.119}, "mean_of_all_stacks": {"electron_barrier_ev": -0.328, "hole_barrier_ev": 2.48, "percent_with_a_gap": 90.0}, "partly_crystallised": false, "strongest_bragg_peak_of_the_cations": 0.2, "mean_atom_of_the_channel_faces": {"bonds_to_insulator_anions": 2.188, "bonds_to_insulator_cations": 0.0, "bonds_along_the_face": 0.0, "share_with_under_four_bonds": 0.0}, "largest_force_left_ev_angstrom": 0.071, "quench_ps": 14.1, "structure_from_learned_potential": {"lattice_angstrom": [[10.9, 0.0, 0.0], [0.0, 10.9, 0.0], [0.0, 0.0, 31.662]], "sites_fractional": [["Ga", 0.9795, 0.0355, 0.4359], ["Ga", 0.2446, 0.1836, 0.4425], ["Ga", 0.9938, 0.4983, 0.4324], ["Ga", 0.2028, 0.7214, 0.4369], ["Ga", 0.5386, 0.0164, 0.4297], ["Ga", 0.7606, 0.2891, 0.4401], ["Ga", 0.5135, 0.5361, 0.4229], ["Ga", 0.7433, 0.7404, 0.425], ["P", 0.139, 0.3675, 0.3959], ["P", 0.3774, 0.1111, 0.3895], ["P", 0.1076, 0.8797, 0.3954], ["P", 0.3573, 0.635, 0.3873], ["P", 0.6262, 0.3836, 0.3871], ["P", 0.8641, 0.145, 0.3885], ["P", 0.6296, 0.8757, 0.384], ["P", 0.878, 0.6216, 0.3852], ["Ga", 0.0068, 0.2559, 0.3478], ["Ga", 0.2432, 0.9922, 0.3469], ["Ga", 0.0, 0.753, 0.3456], ["Ga", 0.2488, 0.493, 0.3465], ["Ga", 0.5005, 0.2522, 0.3462], ["Ga", 0.7557, 0.006, 0.3442], ["Ga", 0.4941, 0.7518, 0.3443], ["Ga", 0.7509, 0.5, 0.3433], ["P", 0.125, 0.125, 0.3012], ["P", 0.375, 0.375, 0.3012], ["P", 0.125, 0.625, 0.3012], ["P", 0.375, 0.875, 0.3012], ["P", 0.625, 0.125, 0.3012], ["P", 0.875, 0.375, 0.3012], ["P", 0.625, 0.625, 0.3012], ["P", 0.875, 0.875, 0.3012], ["Ga", 0.0, 0.0, 0.2582], ["Ga", 0.25, 0.25, 0.2582], ["Ga", 0.0, 0.5, 0.2582], ["Ga", 0.25, 0.75, 0.2582], ["Ga", 0.5, 0.0, 0.2582], ["Ga", 0.75, 0.25, 0.2582], ["Ga", 0.5, 0.5, 0.2582], ["Ga", 0.75, 0.75, 0.2582], ["P", 0.125, 0.375, 0.2152], ["P", 0.375, 0.125, 0.2152], ["P", 0.125, 0.875, 0.2152], ["P", 0.375, 0.625, 0.2152], ["P", 0.625, 0.375, 0.2152], ["P", 0.875, 0.125, 0.2152], ["P", 0.625, 0.875, 0.2152], ["P", 0.875, 0.625, 0.2152], ["Ga", 0.0, 0.25, 0.1721], ["Ga", 0.25, 0.0, 0.1721], ["Ga", 0.0, 0.75, 0.1721], ["Ga", 0.25, 0.5, 0.1721], ["Ga", 0.5, 0.25, 0.1721], ["Ga", 0.75, 0.0, 0.1721], ["Ga", 0.5, 0.75, 0.1721], ["Ga", 0.75, 0.5, 0.1721], ["P", 0.125, 0.125, 0.1291], ["P", 0.375, 0.375, 0.1291], ["P", 0.125, 0.625, 0.1291], ["P", 0.375, 0.875, 0.1291], ["P", 0.625, 0.125, 0.1291], ["P", 0.875, 0.375, 0.1291], ["P", 0.625, 0.625, 0.1291], ["P", 0.875, 0.875, 0.1291], ["Ga", 0.9979, 0.001, 0.0881], ["Ga", 0.2486, 0.2553, 0.0872], ["Ga", 0.9993, 0.4981, 0.0852], ["Ga", 0.2554, 0.7478, 0.0871], ["Ga", 0.5069, 0.9923, 0.0855], ["Ga", 0.7488, 0.2468, 0.0837], ["Ga", 0.5016, 0.4914, 0.0827], ["Ga", 0.7523, 0.7477, 0.0857], ["P", 0.1305, 0.3799, 0.0416], ["P", 0.3649, 0.1148, 0.0499], ["P", 0.1162, 0.8655, 0.0491], ["P", 0.3803, 0.6299, 0.0412], ["P", 0.6173, 0.3542, 0.0369], ["P", 0.8837, 0.1239, 0.0427], ["P", 0.6384, 0.8717, 0.039], ["P", 0.8659, 0.6138, 0.0422], ["Ga", 0.013, 0.2463, 0.999], ["Ga", 0.2253, 0.003, 0.0102], ["Ga", 0.9967, 0.7438, 0.0051], ["Ga", 0.2271, 0.5348, 0.0006], ["Ga", 0.4758, 0.2133, 0.9994], ["Ga", 0.7901, 0.9811, 0.9973], ["Ga", 0.5389, 0.7146, 0.9985], ["Ga", 0.7499, 0.4825, 0.9953], ["Ta", 0.4458, 0.9344, 0.9343], ["O", 0.7686, 0.885, 0.5485], ["O", 0.1078, 0.6429, 0.9766], ["O", 0.7977, 0.0639, 0.9444], ["Ta", 0.3952, 0.2374, 0.748], ["In", 0.1592, 0.6311, 0.9108], ["In", 0.7126, 0.2635, 0.5608], ["O", 0.4021, 0.2229, 0.6816], ["O", 0.7818, 0.8838, 0.7163], ["Ta", 0.0158, 0.2562, 0.6104], ["O", 0.9911, 0.6917, 0.5857], ["O", 0.1479, 0.2749, 0.5485], ["O", 0.3644, 0.1496, 0.5869], ["O", 0.3599, 0.1605, 0.4876], ["O", 0.1101, 0.1081, 0.4666], ["O", 0.8799, 0.0608, 0.4877], ["O", 0.2858, 0.7828, 0.7288], ["In", 0.7288, 0.5682, 0.6979], ["Ta", 0.2992, 0.3095, 0.5734], ["In", 0.6473, 0.1467, 0.9145], ["O", 0.5578, 0.9913, 0.8867], ["O", 0.0026, 0.3414, 0.7262], ["O", 0.9275, 0.2165, 0.6563], ["O", 0.6336, 0.6345, 0.45], ["O", 0.8777, 0.3577, 0.9797], ["O", 0.694, 0.4733, 0.8475], ["O", 0.2982, 0.3195, 0.8827], ["O", 0.9072, 0.8635, 0.9747], ["O", 0.2951, 0.46, 0.6064], ["In", 0.0468, 0.725, 0.7953], ["O", 0.1017, 0.814, 0.8999], ["O", 0.3704, 0.8876, 0.5554], ["O", 0.3213, 0.7529, 0.4771], ["O", 0.1234, 0.332, 0.8109], ["O", 0.3861, 0.5602, 0.7868], ["O", 0.3738, 0.3059, 0.8036], ["O", 0.4721, 0.0741, 0.7613], ["O", 0.5327, 0.3238, 0.7365], ["O", 0.5284, 0.0795, 0.9641], ["O", 0.1913, 0.76, 0.6361], ["In", 0.8335, 0.2395, 0.7162], ["O", 0.2882, 0.5165, 0.9457], ["O", 0.1699, 0.8478, 0.8177], ["O", 0.4759, 0.466, 0.4731], ["O", 0.2406, 0.1086, 0.7427], ["Ta", 0.9399, 0.937, 0.7127], ["O", 0.6697, 0.1367, 0.7026], ["O", 0.3345, 0.9127, 0.9785], ["O", 0.8252, 0.608, 0.5247], ["O", 0.3203, 0.015, 0.8273], ["Ta", 0.7402, 0.3197, 0.8331], ["O", 0.8016, 0.5176, 0.935], ["O", 0.3488, 0.8189, 0.8899], ["O", 0.8919, 0.3866, 0.4555], ["In", 0.513, 0.0394, 0.8258], ["O", 0.2582, 0.3718, 0.7378], ["O", 0.8289, 0.9091, 0.871], ["O", 0.9022, 0.2095, 0.5658], ["O", 0.8134, 0.8362, 0.4671], ["O", 0.6168, 0.6197, 0.7456], ["In", 0.6525, 0.5323, 0.5071], ["O", 0.1878, 0.2726, 0.6359], ["O", 0.6897, 0.3365, 0.4971], ["O", 0.724, 0.6222, 0.6366], ["O", 0.4418, 0.7972, 0.795], ["Ta", 0.0557, 0.5018, 0.722], ["In", 0.9513, 0.9541, 0.9183], ["In", 0.6144, 0.9677, 0.7279], ["O", 0.5083, 0.821, 0.7094], ["In", 0.2027, 0.1884, 0.9237], ["O", 0.8518, 0.2884, 0.879], ["O", 0.6327, 0.1022, 0.5364], ["O", 0.538, 0.795, 0.947], ["In", 0.5077, 0.2834, 0.4818], ["O", 0.9896, 0.9282, 0.6582], ["O", 0.3421, 0.9514, 0.6635], ["Ta", 0.341, 0.7809, 0.6664], ["Ta", 0.5856, 0.2792, 0.6713], ["O", 0.0974, 0.0753, 0.5978], ["O", 0.1231, 0.1068, 0.9792], ["O", 0.1464, 0.5255, 0.6735], ["O", 0.9139, 0.5861, 0.7167], ["O", 0.0889, 0.052, 0.8863], ["O", 0.6128, 0.5786, 0.9741], ["O", 0.1248, 0.5601, 0.7743], ["In", 0.417, 0.6797, 0.8462], ["In", 0.3219, 0.4286, 0.6734], ["O", 0.9939, 0.4336, 0.6058], ["O", 0.8043, 0.3019, 0.7803], ["Ta", 0.7433, 0.8212, 0.8326], ["In", 0.6475, 0.5802, 0.9053], ["In", 0.1401, 0.5833, 0.6061], ["O", 0.5643, 0.3224, 0.9214], ["O", 0.4429, 0.7148, 0.6253], ["In", 0.0591, 0.8735, 0.6008], ["O", 0.7291, 0.3781, 0.6875], ["In", 0.0969, 0.2111, 0.7624], ["In", 0.4473, 0.045, 0.5345], ["O", 0.6248, 0.1951, 0.8446], ["O", 0.4681, 0.541, 0.889], ["Ta", 0.2575, 0.4407, 0.8072], ["O", 0.2396, 0.6492, 0.554], ["O", 0.3148, 0.0427, 0.9079], ["O", 0.518, 0.639, 0.5438], ["O", 0.627, 0.1543, 0.448], ["In", 0.9473, 0.7459, 0.5113], ["O", 0.5083, 0.4313, 0.6523], ["O", 0.037, 0.834, 0.7431], ["O", 0.6265, 0.724, 0.8607], ["Ta", 0.9254, 0.3981, 0.9195], ["In", 0.8459, 0.5617, 0.5887], ["Ta", 0.4041, 0.3962, 0.9188], ["O", 0.6318, 0.2248, 0.6197], ["In", 0.2925, 0.9315, 0.7674], ["Ta", 0.3697, 0.7301, 0.5325], ["O", 0.6851, 0.4546, 0.5729], ["In", 0.0377, 0.0967, 0.5297], ["O", 0.3562, 0.2887, 0.9659], ["O", 0.3819, 0.6053, 0.6972], ["O", 0.0606, 0.3029, 0.9409], ["Ta", 0.4563, 0.6804, 0.7456], ["Ta", 0.7292, 0.9711, 0.5038], ["O", 0.2429, 0.5677, 0.8516], ["O", 0.9524, 0.0955, 0.7406], ["In", 0.5544, 0.5698, 0.6071], ["O", 0.0446, 0.8983, 0.5354], ["O", 0.0178, 0.5144, 0.8932], ["O", 0.4356, 0.342, 0.5426], ["O", 0.664, 0.936, 0.7967], ["O", 0.8653, 0.724, 0.8098], ["O", 0.0676, 0.6387, 0.4634], ["In", 0.2684, 0.1027, 0.6419], ["O", 0.556, 0.9377, 0.4834], ["Ta", 0.2157, 0.9315, 0.8704]]}, "structure_after_r2scan": {"lattice_angstrom": [[10.9, 0.0, 0.0], [0.0, 10.9, 0.0], [0.0, 0.0, 31.662]], "sites_fractional": [["Ga", 0.9843, 0.0411, 0.4336], ["Ga", 0.2474, 0.1948, 0.4402], ["Ga", 0.9977, 0.5011, 0.4314], ["Ga", 0.2071, 0.7263, 0.4354], ["Ga", 0.5414, 0.0204, 0.4288], ["Ga", 0.7633, 0.2937, 0.4378], ["Ga", 0.5137, 0.5406, 0.4205], ["Ga", 0.7454, 0.746, 0.4241], ["P", 0.1427, 0.3701, 0.3956], ["P", 0.3795, 0.1133, 0.389], ["P", 0.1089, 0.8835, 0.3947], ["P", 0.3564, 0.6384, 0.3862], ["P", 0.6265, 0.3872, 0.3861], ["P", 0.8652, 0.1481, 0.3872], ["P", 0.6309, 0.8794, 0.3833], ["P", 0.88, 0.6249, 0.3852], ["Ga", 0.0088, 0.258, 0.347], ["Ga", 0.2452, 0.9944, 0.3464], ["Ga", 0.002, 0.755, 0.3451], ["Ga", 0.2497, 0.4946, 0.3455], ["Ga", 0.5015, 0.2526, 0.3458], ["Ga", 0.7574, 0.008, 0.3435], ["Ga", 0.4962, 0.7535, 0.3439], ["Ga", 0.7533, 0.5029, 0.3429], ["P", 0.125, 0.125, 0.3012], ["P", 0.375, 0.375, 0.3012], ["P", 0.125, 0.625, 0.3012], ["P", 0.375, 0.875, 0.3012], ["P", 0.625, 0.125, 0.3012], ["P", 0.875, 0.375, 0.3012], ["P", 0.625, 0.625, 0.3012], ["P", 0.875, 0.875, 0.3012], ["Ga", 0.0, 0.0, 0.2582], ["Ga", 0.25, 0.25, 0.2582], ["Ga", 0.0, 0.5, 0.2582], ["Ga", 0.25, 0.75, 0.2582], ["Ga", 0.5, 0.0, 0.2582], ["Ga", 0.75, 0.25, 0.2582], ["Ga", 0.5, 0.5, 0.2582], ["Ga", 0.75, 0.75, 0.2582], ["P", 0.125, 0.375, 0.2152], ["P", 0.375, 0.125, 0.2152], ["P", 0.125, 0.875, 0.2152], ["P", 0.375, 0.625, 0.2152], ["P", 0.625, 0.375, 0.2152], ["P", 0.875, 0.125, 0.2152], ["P", 0.625, 0.875, 0.2152], ["P", 0.875, 0.625, 0.2152], ["Ga", 0.0, 0.25, 0.1721], ["Ga", 0.25, 0.0, 0.1721], ["Ga", 0.0, 0.75, 0.1721], ["Ga", 0.25, 0.5, 0.1721], ["Ga", 0.5, 0.25, 0.1721], ["Ga", 0.75, 0.0, 0.1721], ["Ga", 0.5, 0.75, 0.1721], ["Ga", 0.75, 0.5, 0.1721], ["P", 0.125, 0.125, 0.1291], ["P", 0.375, 0.375, 0.1291], ["P", 0.125, 0.625, 0.1291], ["P", 0.375, 0.875, 0.1291], ["P", 0.625, 0.125, 0.1291], ["P", 0.875, 0.375, 0.1291], ["P", 0.625, 0.625, 0.1291], ["P", 0.875, 0.875, 0.1291], ["Ga", 0.9977, 0.001, 0.0879], ["Ga", 0.2477, 0.2559, 0.087], ["Ga", 0.9989, 0.4986, 0.0849], ["Ga", 0.2555, 0.7474, 0.0869], ["Ga", 0.5072, 0.9918, 0.0856], ["Ga", 0.7485, 0.2473, 0.0839], ["Ga", 0.5012, 0.4926, 0.0828], ["Ga", 0.7523, 0.7477, 0.0853], ["P", 0.1298, 0.3808, 0.0404], ["P", 0.3646, 0.1142, 0.0497], ["P", 0.1157, 0.8649, 0.0484], ["P", 0.38, 0.6299, 0.0401], ["P", 0.6174, 0.3552, 0.0365], ["P", 0.8831, 0.1246, 0.0419], ["P", 0.638, 0.8716, 0.0377], ["P", 0.8647, 0.6134, 0.0409], ["Ga", 0.0104, 0.2485, 0.9978], ["Ga", 0.2245, 0.0035, 0.0097], ["Ga", 0.9956, 0.7443, 0.004], ["Ga", 0.2263, 0.5358, 0.9991], ["Ga", 0.4764, 0.2146, 0.9997], ["Ga", 0.7907, 0.9811, 0.9963], ["Ga", 0.5379, 0.7151, 0.9969], ["Ga", 0.7489, 0.483, 0.9933], ["Ta", 0.4451, 0.9363, 0.9335], ["O", 0.7763, 0.9009, 0.5495], ["O", 0.1069, 0.644, 0.975], ["O", 0.7968, 0.0647, 0.9429], ["Ta", 0.3888, 0.2465, 0.7456], ["In", 0.1589, 0.6341, 0.9098], ["In", 0.7144, 0.2736, 0.5582], ["O", 0.3984, 0.2313, 0.6789], ["O", 0.7752, 0.8894, 0.7154], ["Ta", 0.014, 0.2692, 0.6074], ["O", 0.9879, 0.7026, 0.5828], ["O", 0.1511, 0.2834, 0.5447], ["O", 0.3654, 0.1609, 0.5843], ["O", 0.361, 0.1701, 0.4862], ["O", 0.1138, 0.1159, 0.4636], ["O", 0.883, 0.0678, 0.4856], ["O", 0.283, 0.7946, 0.7251], ["In", 0.724, 0.5802, 0.6949], ["Ta", 0.3014, 0.3203, 0.57], ["In", 0.647, 0.1488, 0.9136], ["O", 0.5572, 0.9937, 0.8848], ["O", 0.9989, 0.3529, 0.7225], ["O", 0.9221, 0.2322, 0.6527], ["O", 0.6342, 0.6384, 0.4472], ["O", 0.8753, 0.3592, 0.9774], ["O", 0.6926, 0.4775, 0.845], ["O", 0.3018, 0.3153, 0.8828], ["O", 0.9065, 0.8639, 0.973], ["O", 0.295, 0.4718, 0.6027], ["In", 0.0381, 0.738, 0.7923], ["O", 0.0997, 0.8157, 0.8964], ["O", 0.3683, 0.9, 0.5535], ["O", 0.3261, 0.763, 0.4753], ["O", 0.1163, 0.3455, 0.8067], ["O", 0.381, 0.5662, 0.7818], ["O", 0.3647, 0.3173, 0.8005], ["O", 0.4656, 0.0829, 0.7592], ["O", 0.5287, 0.3294, 0.7341], ["O", 0.526, 0.0812, 0.9623], ["O", 0.1874, 0.7748, 0.6333], ["In", 0.8286, 0.2507, 0.7133], ["O", 0.2892, 0.5191, 0.9439], ["O", 0.1629, 0.8598, 0.8141], ["O", 0.4753, 0.4717, 0.4709], ["O", 0.2336, 0.1194, 0.7406], ["Ta", 0.9317, 0.9442, 0.7092], ["O", 0.6663, 0.1442, 0.6992], ["O", 0.3324, 0.9139, 0.9766], ["O", 0.8249, 0.6177, 0.5215], ["O", 0.3173, 0.0207, 0.8252], ["Ta", 0.739, 0.324, 0.8312], ["O", 0.8027, 0.5218, 0.9326], ["O", 0.3471, 0.8226, 0.8872], ["O", 0.8982, 0.3851, 0.453], ["In", 0.5081, 0.0498, 0.8249], ["O", 0.2539, 0.3823, 0.7332], ["O", 0.8285, 0.912, 0.8685], ["O", 0.9053, 0.2196, 0.5626], ["O", 0.8134, 0.8415, 0.4671], ["O", 0.6105, 0.6275, 0.7424], ["In", 0.6513, 0.5403, 0.5045], ["O", 0.1864, 0.285, 0.6322], ["O", 0.6925, 0.3453, 0.4948], ["O", 0.7186, 0.6329, 0.6335], ["O", 0.4343, 0.8012, 0.7922], ["Ta", 0.0515, 0.5134, 0.7183], ["In", 0.9498, 0.9559, 0.9171], ["In", 0.609, 0.9772, 0.7261], ["O", 0.5061, 0.8298, 0.7059], ["In", 0.2039, 0.1901, 0.9245], ["O", 0.852, 0.2934, 0.8765], ["O", 0.6349, 0.1127, 0.5343], ["O", 0.5356, 0.7943, 0.9445], ["In", 0.5111, 0.29, 0.4791], ["O", 0.9728, 0.9346, 0.6539], ["O", 0.3441, 0.9638, 0.6603], ["Ta", 0.3381, 0.793, 0.6628], ["Ta", 0.5806, 0.2871, 0.6687], ["O", 0.0963, 0.0857, 0.596], ["O", 0.1225, 0.107, 0.9784], ["O", 0.1411, 0.5376, 0.6695], ["O", 0.9095, 0.5966, 0.7121], ["O", 0.0875, 0.0546, 0.8849], ["O", 0.6092, 0.5775, 0.9719], ["O", 0.1199, 0.5743, 0.7704], ["In", 0.4184, 0.684, 0.8448], ["In", 0.3163, 0.4391, 0.6698], ["O", 0.9923, 0.4454, 0.6015], ["O", 0.8042, 0.3039, 0.7783], ["Ta", 0.7367, 0.8293, 0.8306], ["In", 0.6451, 0.5825, 0.9041], ["In", 0.1387, 0.5955, 0.6027], ["O", 0.5676, 0.3256, 0.92], ["O", 0.4363, 0.7245, 0.6207], ["In", 0.0518, 0.8852, 0.5974], ["O", 0.7224, 0.3892, 0.6851], ["In", 0.0877, 0.2206, 0.76], ["In", 0.4501, 0.0544, 0.5323], ["O", 0.6218, 0.2015, 0.8428], ["O", 0.467, 0.54, 0.8858], ["Ta", 0.2506, 0.4543, 0.8032], ["O", 0.235, 0.6625, 0.5507], ["O", 0.314, 0.0437, 0.906], ["O", 0.5167, 0.6485, 0.5412], ["O", 0.6282, 0.1602, 0.4458], ["In", 0.9539, 0.7509, 0.5082], ["O", 0.5033, 0.4393, 0.6493], ["O", 0.0329, 0.8421, 0.7384], ["O", 0.6233, 0.7263, 0.8582], ["Ta", 0.9258, 0.4007, 0.9177], ["In", 0.8421, 0.5743, 0.5856], ["Ta", 0.4053, 0.3968, 0.9181], ["O", 0.6313, 0.2363, 0.6172], ["In", 0.2869, 0.9414, 0.7652], ["Ta", 0.3691, 0.7421, 0.5312], ["O", 0.6835, 0.4646, 0.5704], ["In", 0.042, 0.1065, 0.5263], ["O", 0.3586, 0.2914, 0.9658], ["O", 0.3772, 0.6179, 0.6927], ["O", 0.0594, 0.3045, 0.9395], ["Ta", 0.4508, 0.6894, 0.7423], ["Ta", 0.7348, 0.978, 0.5031], ["O", 0.242, 0.5729, 0.8486], ["O", 0.9481, 0.1039, 0.7358], ["In", 0.5493, 0.5772, 0.604], ["O", 0.0494, 0.9073, 0.532], ["O", 0.02, 0.5159, 0.8913], ["O", 0.4397, 0.3527, 0.5405], ["O", 0.6576, 0.9456, 0.795], ["O", 0.8557, 0.7343, 0.8048], ["O", 0.0709, 0.6445, 0.4619], ["In", 0.2654, 0.1127, 0.6381], ["O", 0.5608, 0.944, 0.4833], ["Ta", 0.2133, 0.9357, 0.8685]]}, "definitions": "The barrier for holes is the channel's valence edge less the insulator's, and that for electrons is the insulator's conduction edge less the channel's. By our own rule, the glass's valence edge passes over one filled level for every 20 anions, which in oxides usually puts it 0.2 to 0.7 eV under the highest, and with nitrogen can put it further. Its conduction edge passes over up to as many empty levels that are spread over fewer than ten atoms.", "run_times": ["r²SCAN and HSE06 on the channel's crystal in our DFT code (8 atoms): 15 s on 16 vCPUs (AMD EPYC).", "melt, quench and vibrations of the glass with PET-MAD, 6 runs (110 atoms): 919 to 1,064 s each on 4 vCPUs (Intel Xeon).", "r²SCAN relaxation of the glass in our DFT code, 6 runs (110 atoms): 269 to 684 s each on 16 vCPUs (AMD EPYC, Intel Xeon).", "levels of the glass in our DFT code, once with HSE06 and twice with dielectric-dependent PBE0, 6 runs (110 atoms): 486 to 1,222 s each on 16 vCPUs (Intel Xeon).", "melt and quench of the insulator on the channel with PET-MAD, 10 runs (222 atoms): 663 to 2,056 s each on 16 vCPUs (AMD EPYC, Intel Xeon).", "r²SCAN relaxation of the stack in our DFT code, 10 runs (222 atoms): 133 to 417 s each on 16 vCPUs (AMD EPYC, Intel Xeon)."]}